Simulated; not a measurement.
{"formula": "Ca2Ge7O16", "space_group": "P-4b2", "property": "point defect", "of": {"defect": "Ca vacancy"}, "method": {"name": "r²SCAN supercell at one k-point, searched from several starting structures in PBEsol, corrected for its size, and set against HSE06's band edges, with the energies of the states that are stable or nearly so from a larger supercell of 200 atoms", "program": "VASP 6.6.1, with our DFT code for the band edges and the permittivity, and pydefect 0.10.1 for the correction", "known_error": "This sort of defect wasn't checked systematically, but donors' levels deeper than 0.1 eV were 0.4 eV from measured ones on average, and anion vacancies' 0.6 eV, and localised holes were up to 0.8 eV too deep; formation energies were 0.5 eV off for Schottky and Frenkel pairs, nearly all in halides, and a like calculation of neutral oxygen vacancies was 0.8 eV off; those tests had no larger supercell."}, "notes": ["Charges from +4 to −2 were calculated, in a supercell of 100 atoms whose images lie 9.3 Å apart. There, at one mean-value k-point, away from Γ, VASP relaxed 51 defect structures with PBEsol, and then, with r²SCAN, the best at each charge that the defect held. A relaxation stops, often at its first step in the second functional, once it is predicted to gain under 4 meV more in the first or 8 meV in the second, and that gain is counted. One that runs out of steps may have up to 50 meV left. The size correction (after Kumagai and Oba) uses a static permittivity of 9.4 to 9.6 by axis.", "At a charge of 0 or above, the vacancy's holes can bond the anions around it in many ways. So further starting structures brought those anions together, or moved one towards the empty site. The most promising new structures, if any, were also relaxed in r²SCAN, and count where it finds them clearly lower. A still lower one isn't ruled out.", "The remaining notes are on the crystal's structure and ground state.", "The gap in r²SCAN is typically 20 to 30% too narrow, by our tests."], "caution": "Some of these results are doubtful; see the notes after them.", "structure": {"cell": {"a": 11.372, "c": 4.651}, "sites": [["Ca", "4g", 0.1648, 0.6648, 0], ["Ge", "2d", 0, 0.5, 0.5], ["Ge", "4g", 0.3664, 0.8664, 0], ["Ge", "8i", 0.0666, 0.1875, 0.4904], ["O", "8i", 0.001, 0.3833, 0.2519], ["O", "8i", 0.0279, 0.2806, 0.7759], ["O", "8i", 0.0678, 0.8598, 0.3387], ["O", "8i", 0.1698, 0.2343, 0.2311]], "relaxed_in": "r²SCAN", "starting_structure": "a measured one from the Crystallography Open Database"}, "values": {"host_band_gap_eV": 5.05, "stable_charges": [3, 2, 1, 0, -1, -2], "further_charges_may_be_stable": true, "transition_levels": [{"charges": "+3/+2", "above_valence_band_eV": 0.37, "below_conduction_band_eV": 4.68}, {"charges": "+2/+1", "above_valence_band_eV": 0.78, "below_conduction_band_eV": 4.28}, {"charges": "+1/0", "above_valence_band_eV": 0.93, "below_conduction_band_eV": 4.13}, {"charges": "0/-1", "above_valence_band_eV": null, "below_conduction_band_eV": null}, {"charges": "-1/-2", "above_valence_band_eV": 2.01, "below_conduction_band_eV": 3.04, "kind": "hole localised at the defect"}], "formation_energy_with_fermi_level_at_valence_band_top_eV": {"+4": 3.7, "+3": 3.44, "+2": 3.81, "+1": 4.58, "0": 5.51, "-1": 6.45, "-2": 8.46}, "formation_energy_with_fermi_level_in_mid_gap_eV": 3.4, "growth_for_these_energies": {"favours_the_defect": "most", "chemical_potentials_from_elements_at_0_K_eV": {"Ca": -6.27}, "in_equilibrium_with": ["O₂ gas at 1000 K and 1 bar", "solid GeO₂ from the Materials Project", "solid CaGe₂O₅ from the Materials Project"]}, "opposite_growth": {"chemical_potentials_from_elements_at_0_K_eV": {"Ca": -4.64}, "in_equilibrium_with": ["elemental Ge", "solid GeO₂ from the Materials Project", "solid CaGe₂O₅ from the Materials Project"], "adds_to_formation_energy_eV": 1.63}, "unpaired_electrons": {"+3": 1, "+2": 0, "+1": 1, "0": 0, "-1": 1, "-2": 0}, "capture_of_a_carrier": {"charge_before": -1, "captures": "electron", "zero_phonon_line_eV": 3.04, "relaxation_energy_eV": 1.34, "mean_phonon_energy_meV": 62, "huang_rhys_factor": 21.7, "classical_barrier_to_nonradiative_capture_eV": 0.54, "emission_peak_if_radiative_eV": 1.7, "emission_width_at_300_K_eV": 0.74}}, "ground_state": {"method": "r²SCAN", "program": "our DFT code", "energy_above_hull_meV_per_atom": 2, "magnetic_order": "none"}, "notes_on_the_results": {"notes": ["Aligned by the mean electrostatic potential, HSE06's valence-band top lies 0.85 eV below r²SCAN's, and its conduction-band bottom 0.35 eV above r²SCAN's, whose gap is 3.86 eV with the supercell's settings. Unless it is said below, a deep level stays put while those edges move, so its depth changes by that edge's shift.", "With r²SCAN, VASP also relaxed the states that are stable or nearly so in a larger supercell, of 200 atoms whose images lie 14.7 Å apart, and corrected them likewise. That changed their energies by +0.69 eV at +4, +0.55 eV at +3, +0.35 eV at +2, +0.16 eV at +1, +0.05 eV at 0, +0.06 eV at −1 with the hole trapped and +0.14 eV at −2. The results include those changes, while the structures, the relaxation that follows a capture and any other state's energy are the first cell's. Counting from the valence-band top, the first cell alone gave (+3/+2) at 0.57 eV; (+2/+1) at 0.97 eV; (+1/−1) unsettled at 0.98 eV; (−1/−2) at 1.93 eV. A still larger cell might move (+3/+2), (+2/+1), (+1/0) and the formation energy by up to as much again, either way.", "The level (0/−1) isn't settled, since if the localised hole comes out too deep, it comes out too near the valence band. The crossing (0/−2) doesn't depend on that, and lies 1.47 eV above the valence-band top. At the level (−1/−2) the hole is localised on a single O (one with 2 Ge neighbours). Its energy is taken from the orbital that it empties, in the distorted cell with that orbital filled, since r²SCAN would spread it out, and moves with the valence-band top from r²SCAN to HSE06.", "At a charge of −2, its 6 nearest O (at first 2.29 to 2.51 Å away) move by under 0.05 Å on average. At a charge of 0, its 6 nearest O (at first 2.29 to 2.51 Å away) move by up to 0.3 Å outwards and 0.1 Å inwards, and two O have formed a bond of 1.52 Å. At a charge of +1, with one unpaired electron and 82% of the atoms' spin on two O, one O atom nearby moves 1.0 Å, and then has 1 O at 1.50 Å. At a charge of +2, one O atom nearby moves 2.1 Å, into the empty site, and then has 2 O at 1.43 to 1.50 Å. At a charge of +3, with one unpaired electron and 68% of the atoms' spin on one O, one O atom nearby moves 1.7 Å, and then has 1 O at 1.33 Å, while 2 other O atoms move 0.9 Å, and 4 atoms have between them formed 2 O–O bonds of 1.33 to 1.47 Å. At a charge of −1 the defect has the localised hole. 74% of its orbital is on one O, with 12% on another O nearby. The first O's 2 bonds to Ge, of 1.74 to 1.83 Å, lengthen by between 0.08 and 0.13 Å.", "At a charge of +4 it or the atoms near it can rearrange, but the best such structure that was found misses being stable by 0.27 eV where it comes nearest: one O atom nearby moves 2.9 Å, into the empty site, and then has 2 O at 1.31 to 1.51 Å, while one other O atom moves 1.9 Å, and 4 atoms have between them formed 3 O–O bonds of 1.31 to 1.56 Å.", "These energies put the crystal 2 meV per atom above its competing phases of other formulas, which is within the functional's error, so it is taken as level with them, which narrows the chemical potentials' range or fixes them.", "At a charge of −1 the defect can capture an electron from the conduction-band bottom, which frees 3.04 eV. The atoms then move, by 2.4 amu^½ Å in mass-weighted distance, and give 1.34 eV to phonons, so the emission peaks at 1.70 eV. Of that relaxation, 0.35 eV is the correction for the cell's size, mostly for the ions' polarisation beyond it. The motion and its forces are only those within the cell. By the forces that set off that motion, the phonons' mean energy is 62 meV, and so the Huang–Rhys factor is 22. That makes the band 0.68 eV wide at half its height in the cold, and 0.74 eV at 300 K. The two states' parabolas cross 0.54 eV up, which is the classical barrier to capture without light. Any error in HSE06's gap passes into these energies. Stiff modes rule the phonons' mean energy, so the Huang–Rhys factor is a lower bound. In our tests in GaN, this method's emission peaks were 0.15 to 0.9 eV too low.", "With the Fermi level at the valence-band top, Ge on Ca's site and a distant vacancy of Ge together cost 2.8 eV less, so there this vacancy may turn into such a pair. By this method a hole also traps itself in the perfect crystal, by 0.89 eV, so no more than the rest of its depth binds it to the defect.", "These numbers aren't settled, and are only for information. Counted from the valence-band top, the runs put the level (0/−1) at 0.94 eV.", "O₂ is taken as no richer than at 1000 K and 1 bar, and all else is at 0 K. With the Fermi level less than 0.83 eV below the conduction-band bottom its energy is below zero, so it would form until it had pushed the Fermi level back.", "The level (+3/+2) lies inside r²SCAN's own valence band, and would leave the gap if it moved with that edge to HSE06's. The level (+2/+1) lies inside r²SCAN's own valence band, and would leave the gap if it moved with that edge to HSE06's. By this method, the last hole at a charge of +3, +2 and +1 is bound hardly more deeply, if at all, than one that traps itself in the perfect crystal, which gains 0.89 eV with its self-interaction avoided. So it may belong or pass to the host, and those charges may not be stable. The charges +1 and 0 are stable by 0.08 eV at most, which is within this method's error, so they may not all be stable. Only the nearest neighbours are listed, so longer bonds may be left out. HSE06 often makes so wide a gap too narrow, by a few tenths of an eV or, in the widest, by over 2 eV, so levels may lie further from one edge or both than is given, and one just inside the true gap may be missed. The edges' error also passes into the formation energies of charged states, and of those with a shallow or localised carrier."]}, "run_times": {"this_property": ["Our DFT code, r²SCAN single point (50 atoms, 16 k-points): 20 s on 4 vCPUs (AMD EPYC).", "Our DFT code, HSE06 single point with band energies (50 atoms, 8 k-points, bands at 3 k-points): 2.9 min on 16 vCPUs (AMD EPYC).", "Our DFT code, r²SCAN single point with band energies (50 atoms, 32 k-points, bands at 4 k-points): 15 s on 16 vCPUs (AMD EPYC).", "Our DFT code, r²SCAN DFPT Γ-point phonons, permittivity and Born charges with their ground state (50 atoms, 16 k-points, further k-points of its own for the field's response): 3.5 min on 16 vCPUs (AMD EPYC).", "pydefect, finite-size charge corrections, 66 runs: 2 to 7 s each on 4 vCPUs (AMD EPYC), summing to 3.6 min.", "Its runs, timed or not, include those on the perfect crystal, and any on an element, but not those behind its hull of competing phases."]}}